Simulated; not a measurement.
{"formula": "Zn2MoO4(TeO3)", "space_group": "P2_1", "property": "point defect", "of": {"defect": "interstitial O"}, "method": {"name": "HSE06 supercell at one k-point, with the atoms held where r²SCAN left them after a search in PBEsol, and corrected for its size", "program": "VASP 6.6.1, with our DFT code for the band gap and the permittivities, and pydefect 0.10.1 for the correction"}, "notes": ["Charges from +2 to −2 were calculated, in a supercell of 66 atoms whose images lie 9.6 Å apart. There, at one mean-value k-point, away from Γ, VASP relaxed 18 defect structures with PBEsol, and then, with r²SCAN, the best at each charge that the defect held. A relaxation stops, often at its first step in the second functional, once it is predicted to gain under 4 meV more in the first or 8 meV in the second, and that gain is counted. One that runs out of steps may have up to 50 meV left. The size correction (after Kumagai and Oba) uses a static permittivity of 9.0 to 11.9 by axis.", "VASP then ran HSE06 on six of the defect's structures and on the perfect cell, with the atoms held. Those are the states that were stable in r²SCAN or might become so, and the hybrid hasn't tested any other charge. The valence-band top is the perfect cell's highest level, moved by r²SCAN's step from its k-point to the true top, and the gap of 4.8 eV is HSE06's by our DFT code. These values leave out spin–orbit coupling, which hardly changes the ground state's gap.", "Each charge's spin was chosen at a k-point that splits degenerate levels, and in PBEsol unless another came close there, so a higher one may be the true one. Only its likeliest places were calculated, so a lower one may have been missed. Only the nearest neighbours are listed, so longer bonds may be left out.", "In such a compound of Mo, HSE06's gap may be too wide as well as too narrow, and the levels' depths err with it.", "The remaining notes are on the crystal's structure and ground state.", "In a wide-gap oxide of Ti, V, Nb, Ta, Mo or W, the gap in r²SCAN is typically 0 to 15% below the measured edge of absorption, by our tests."], "caution": "Some of these results are doubtful; see the notes after them.", "structure": {"cell": {"a": 5.163, "b": 8.43, "c": 7.267, "beta": 99.53}, "sites": [["Zn", "2a", 0.0233, 0, 0.2616], ["Zn", "2a", 0.4476, 0.176, 0.9859], ["Mo", "2a", 0.4227, 0.67, 0.4832], ["Te", "2a", 0.0141, 0.8886, 0.8574], ["O", "2a", 0.1882, 0.346, 0.954], ["O", "2a", 0.2057, 0.6972, 0.8689], ["O", "2a", 0.2212, 0.5204, 0.5522], ["O", "2a", 0.2454, 0.8484, 0.4473], ["O", "2a", 0.2522, 0.9891, 0.0487], ["O", "2a", 0.2872, 0.1935, 0.3453], ["O", "2a", 0.4966, 0.1096, 0.7337]], "relaxed_in": "r²SCAN", "starting_structure": "a measured one from the Crystallography Open Database"}, "values": {"host_band_gap_eV": 4.8, "stable_charges": [2, 0, -2], "transition_levels": [{"charges": "+2/0", "above_valence_band_eV": 1.17, "below_conduction_band_eV": 3.63}, {"charges": "0/-2", "above_valence_band_eV": 2.84, "below_conduction_band_eV": 1.96}]}, "ground_state": {"method": "r²SCAN", "program": "our DFT code", "energy_above_hull_meV_per_atom": 0, "magnetic_order": "none"}, "notes_on_the_results": {"notes": ["As the Fermi level rises through the gap, the defect's charge goes from +2 to 0, then −2. (+2/0) lies 1.17 eV above the valence-band top and 3.63 eV below the conduction-band bottom. It takes more than one electron at once (negative U), and there the charge +1 lies 0.19 eV higher. (0/−2) lies 2.84 eV above the valence-band top and 1.96 eV below the conduction-band bottom. It takes more than one electron at once (negative U), and there the charge −1 lies 0.22 eV higher.", "Counting from the valence-band top, the study from r²SCAN's energies, in the same gap, has (+2/0) at 0.99 eV; (0/−2) at 2.71 eV.", "At a charge of −2, it has 1 Zn at 2.03 Å, 1 Mo at 2.06 Å, 1 Te at 2.10 Å and 1 O at 2.46 Å, and one O atom has moved 1.1 Å away from it. At a charge of 0, it has 1 Te at 1.79 Å. At a charge of +2, with two unpaired electrons and 89% of the atoms' spin on two O, it has 1 O at 1.24 Å, and one Zn atom has moved 0.9 Å away from it.", "At a charge of +2, HSE06 leaves a force of 2.1 eV/Å, net of any in the perfect cell, on an atom, so that state might gain up to some tenths of an eV by relaxing."], "on_the_method": {"known_error": "This sort of defect wasn't checked systematically, but donors' levels deeper than 0.1 eV were 0.3 eV from measured ones on average, and anion vacancies' 0.5 eV."}}, "run_times": {"this_property": ["Our DFT code, r²SCAN single point (22 atoms, 36 k-points): 15 s on 4 vCPUs (AMD EPYC).", "Our DFT code, HSE06 single point with band energies (22 atoms, 20 k-points, bands at 1 k-point): 78 s on 16 vCPUs (AMD EPYC).", "Our DFT code, r²SCAN single point with band energies (22 atoms, 72 k-points, bands at 4 k-points): 12 s on 16 vCPUs (AMD EPYC).", "Our DFT code, r²SCAN DFPT Γ-point phonons, permittivity and Born charges with their ground state (22 atoms, 36 k-points, further k-points of its own for the field's response): 92 s on 16 vCPUs (AMD EPYC).", "pydefect, finite-size charge corrections, 32 runs: 2 to 3 s each on 4 vCPUs (AMD EPYC), summing to 73 s.", "Its runs, timed or not, include those on the perfect crystal, and the semilocal search for the defect's structures."]}}